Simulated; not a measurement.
{"formula": "Hf3RuCu2", "space_group": "P4/mmm", "property": "electric field gradients and quadrupole couplings", "method": {"name": "r²SCAN", "program": "dft", "known_error": "In our tests on 74 crystals, none a known magnet or with a U, 83 quadrupole couplings lay typically 10% from the measured ones, but small ones can be far off, and in four salts with nearly degenerate d orbitals Fe's Mössbauer splittings were mostly 1.6 to 3 times too large."}, "notes": ["The gradients are for atoms at rest. Vzz is the tensor's principal value of largest size. A coupling is the size of eQVzz/h, for the isotope's tabulated quadrupole moment Q (Stone, IAEA, INDC(NDS)-0833, 2021). A site's number counts its element's sites in the structure's order.", "Spin–orbit coupling is left out, which can move the gradients at and beside Hf. In our tests it moved some heavy elements' by next to nothing, and Bi's in Bi₂Se₃ by over half.", "The gradients are those of the magnetic state, whose order, uneven filling of the orbitals or slight distortion can give a site a gradient or an asymmetry that the structure's symmetry forbids. Where it makes a site's atoms differ, the largest is given. An NQR line leaves out the hyperfine field of that order, which would split it.", "The remaining notes are on the crystal's structure and ground state.", "r²SCAN can give a metal moments that are too large, or that the real one lacks, and can choose the wrong order."], "caution": "Some of these results are doubtful; see the notes after them.", "structure": {"cell": {"a": 3.231, "c": 9.647}, "sites": [["Hf", "1a", 0, 0, 0], ["Hf", "2g", 0, 0, 0.3332], ["Ru", "1d", 0.5, 0.5, 0.5], ["Cu", "2h", 0.5, 0.5, 0.1688]], "relaxed_in": "r²SCAN", "starting_structure": "a calculated one from the Alexandria database"}, "values": {"sites": {"Hf1": {"Vzz_1e21_V_per_m2": 1.52, "asymmetry": 0.0, "isotope": "177Hf", "quadrupole_coupling_size_MHz": 124, "highest_NQR_line_MHz": 26.5}, "Hf2": {"Vzz_1e21_V_per_m2": null}, "Ru": {"Vzz_1e21_V_per_m2": -0.74, "asymmetry": 0.0, "isotope": "101Ru", "quadrupole_coupling_size_MHz": 8.26, "highest_NQR_line_MHz": 2.48}, "Cu": {"Vzz_1e21_V_per_m2": 1.2, "asymmetry": 0.0, "Vzz_axis": "along c", "isotope": "63Cu", "quadrupole_coupling_size_MHz": 6.39, "highest_NQR_line_MHz": 3.19}}}, "ground_state": {"method": "r²SCAN", "program": "dft", "energy_above_hull_meV_per_atom": 62, "magnetic_order": "antiferromagnetic"}, "notes_on_the_results": {"notes": ["In 10²¹ V/m², Vzz comes out as −0.43 (asymmetry 0.00) at Hf2. That isn't given as a value, since it changes much with the k-points.", "At Cu, a coarser mesh of k-points changes the gradient by 7%.", "By Löwdin's projections, Cu's d orbitals hold 9.63 electrons, and dxy + dx²−y² − (dxz + dyz)/2 − dz² is 0.00, with z along the axis of Vzz. These counts move charge from anions to cations, so they compare only between sites with like neighbours, and to about 0.03 electron. A positive imbalance makes Vzz more positive, but uneven p orbitals, which aren't counted, often outweigh it.", "At Hf1 and Ru, a coarser mesh of k-points may change the gradient by up to a quarter, or by 0.04 × 10²¹ V/m² where it is small."]}, "run_times": {"this_property": ["r²SCAN single point with electric field gradients, 2 runs (12 atoms, spin-polarised): 81 s (484 k-points) and 91 s (968 k-points) on 16 vCPUs (Intel Xeon).", "r²SCAN single point (12 atoms, 484 k-points, spin-polarised): 69 s on 16 vCPUs (Intel Xeon).", "Together these used 64 vCPU-minutes."]}}